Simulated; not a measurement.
{"formula": "La2Ga6Al", "space_group": "P-3m1", "property": "orbital make-up of the electronic states", "method": {"name": "r²SCAN, with Löwdin's projections of the states", "program": "our DFT code", "known_error": "In our tests on 61 crystals, our DFT code and VASP agreed within 0.05 eV on a centre and 1 point on a share nine times in ten, but another choice of orbitals often changes a share by 10 to 60% of itself, and typically moves a centre by 0.1 eV, or by 0.3 for an early metal's d and 0.7 for a metal's p."}, "notes": ["Our DFT code projects the states on free atoms' orbitals, made orthogonal by Löwdin's method, and our own script averages over energy, so counts and shares are approximate.", "A shell's centre is the mean energy of the middle 80% of its filled states, over all its element's atoms, and its marks are the means around their 10% and 90% points. Its count includes its share of the bonds, so a formally empty shell has one too.", "Energies are from the Fermi level, and states are counted down to −12 eV, or −17 for La 5d, Ga 4s, Ga 4p and Al 3p. A shell may have gaps between its marks, so its centre is a mean and needn't be a level. Weight in a distant band can pull a mark far out, and the centre too.", "Densities of states are of both spins, and are converged to about 5%, except beside narrow peaks and in dips. Those at the Fermi level are averaged over about 0.1 eV, so beside a steep edge they take in its tail.", "The rest of the states lies in shells that aren't named, such as most elements' outer s, or in no orbital, as between the atoms. Most metals' empty p shells aren't projected on, so their neighbours' counts and shares take in part of that weight.", "The d shell of La is wide enough to take in part of the neighbours' states, so its weight in the filled states and at the Fermi level can be too high.", "The f shell of La is empty in the free atom, so its count is mixed in from other states, and its weight in the filled states and at the Fermi level depends much on the projection."], "structure": {"cell": {"a": 6.091, "c": 5.747}, "sites": [["La", "2d", "1/3", "2/3", 0.1534], ["Ga", "6i", 0.177, 0.823, 0.6621], ["Al", "1a", 0, 0, 0]], "relaxed_in": "r²SCAN", "starting_structure": "a calculated one from the Alexandria database"}, "values": {"filled_shells": {"La 5d": {"electrons_per_atom": 2.2, "centre_eV": -2.62, "lower_mark_eV": -7.0, "upper_mark_eV": -0.5}, "La 4f": {"electrons_per_atom": 0.2, "centre_eV": -1.58, "lower_mark_eV": -4.7, "upper_mark_eV": -0.2}, "Ga 4s": {"electrons_per_atom": 1.1, "centre_eV": -6.26, "lower_mark_eV": -9.5, "upper_mark_eV": -2.2}, "Ga 4p": {"electrons_per_atom": 2.0, "centre_eV": -3.19, "lower_mark_eV": -7.9, "upper_mark_eV": -0.8}, "Al 3p": {"electrons_per_atom": 2.0, "centre_eV": -3.72, "lower_mark_eV": -8.0, "upper_mark_eV": -1.2}}, "states_at_the_fermi_level_per_eV_per_atom": 0.27, "mean_states_per_eV_per_atom_in_ranges_from_the_fermi_level": {"−1.5 to 0 eV": 0.43, "−0.3 to 0 eV": 0.31, "0 to 0.3 eV": 0.26, "0 to 1.5 eV": 0.48}, "shares_at_the_fermi_level_percent": {"Ga 4p": 44, "La 5d": 28, "Ga 4s": 12, "La 4f": 7, "Al 3p": 4, "the rest": 5}, "states_at_the_fermi_level_per_eV_per_atom_of_its_element": {"La 5d": 0.34, "La 4f": 0.087, "Ga 4s": 0.047, "Ga 4p": 0.18, "Al 3p": 0.097}}, "ground_state": {"method": "r²SCAN", "program": "our DFT code", "energy_above_hull_meV_per_atom": 34, "magnetic_order": "none"}, "notes_on_the_results": {"notes": ["Within 1.5 eV of the Fermi level the density of states, per eV and atom and averaged over about 0.1 eV, is highest (0.75) at the upper end of that range. Within 1.5 eV of the Fermi level it is lowest (0.26) at +0.20 eV."]}, "run_times": {"this_property": ["Our DFT code, r²SCAN single point with density of states (9 atoms, 294 k-points, 2,028-point k-mesh for the density of states): 20 s on 16 vCPUs (AMD EPYC)."]}}